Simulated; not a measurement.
{"formula": "BaSr2In2O6", "space_group": "I4mm", "property": "electronic permittivity and Born charges", "method": {"name": "HSE06 perturbation theory, with the ions held, on the structure from r²SCAN", "program": "dft", "known_error": "In our tests of HSE06 on 19 crystals without moments, the electronic permittivity was typically 2% from the measured one, and at worst 35% too low."}, "notes": ["The indices and the reflectance, at normal incidence, hold well below the gap and above the vibrations, and the polarisability is by Clausius and Mossotti's relation. A single permittivity is a mean over directions, and the single index and the reflectance follow from the mean electronic permittivity. The principal indices are listed lowest first, and the birefringence is their spread.", "Tensors have x along a and y in the plane of a and b, and a Born tensor is that of the atom at its site's listed position, with a row for each direction of the field. An element's sites are numbered in the structure's order.", "The remaining notes are on the crystal's structure and ground state.", "The gap of an oxide of Zn, Cd, In or tetravalent Sn in r²SCAN is often half the real one."], "caution": "Some of these results are doubtful; see the notes after them.", "values": {"electronic_permittivity": 3.78, "refractive_index": 1.94, "principal_refractive_indices": [1.905, 1.964, 1.964], "birefringence": 0.059, "reflectance_below_the_gap": 0.103, "electronic_polarisability_Å3_per_formula_unit": 20.4, "electronic_permittivity_tensor": [[3.86, 0, 0], [0, 3.86, 0], [0, 0, 3.63]], "born_charges_e": [{"site": "Ba", "mean": 2.57, "tensor": [[2.44, 0, 0], [0, 2.44, 0], [0, 0, 2.85]]}, {"site": "Sr1", "mean": 2.5, "tensor": [[2.22, 0, 0], [0, 2.22, 0], [0, 0, 3.04]]}, {"site": "Sr2", "mean": 2.46, "tensor": [[2.35, 0, 0], [0, 2.35, 0], [0, 0, 2.69]]}, {"site": "In1", "mean": 3.1, "tensor": [[3.55, 0, 0], [0, 3.55, 0], [0, 0, 2.2]]}, {"site": "In2", "mean": 3.08, "tensor": [[3.48, 0, 0], [0, 3.48, 0], [0, 0, 2.27]]}, {"site": "O1", "mean": -2.28, "tensor": [[-2.14, 0, 0], [0, -2.14, 0], [0, 0, -2.58]]}, {"site": "O2", "mean": -2.27, "tensor": [[-1.91, 0, 0], [0, -1.91, 0], [0, 0, -2.97]]}, {"site": "O3", "mean": -2.3, "tensor": [[-2.97, 0, 0], [0, -2.04, 0], [0, 0, -1.89]]}, {"site": "O4", "mean": -2.28, "tensor": [[-2.97, 0, 0], [0, -1.99, 0], [0, 0, -1.86]]}]}, "structure": {"cell": {"a": 4.143, "c": 20.713}, "sites": [["Ba", "2a", 0, 0, 0], ["Sr", "2a", 0, 0, 0.1837], ["Sr", "2a", 0, 0, 0.3643], ["In", "2a", 0, 0, 0.5843], ["In", "2a", 0, 0, 0.7811], ["O", "2a", 0, 0, 0.4827], ["O", "2a", 0, 0, 0.8807], ["O", "4b", 0, 0.5, 0.1057], ["O", "4b", 0, 0.5, 0.2637]], "relaxed_in": "r²SCAN", "starting_structure": "a calculated one from the Materials Project"}, "ground_state": {"method": "r²SCAN", "program": "dft", "energy_above_hull_meV_per_atom": 46, "magnetic_order": "none"}, "notes_on_the_results": {"notes": ["Those differ slightly, which adds to the error of any difference between the runs, and can by itself fail a check.", "The field's k-mesh was a little too coarse. So HSE06's response is corrected by two thirds of the change that r²SCAN shows from that mesh to a converged one, since HSE06's electronic permittivity changed by about that share in our tests. Uncorrected, the mean electronic permittivity is 3.73.", "Where the gap without exact exchange is narrow or closed, as it is here, HSE06's electronic permittivity can be far off.", "The structure's stability wasn't tested in HSE06. In r²SCAN a vibration at Γ is imaginary, at 55i cm⁻¹."]}, "run_times": {"this_property": ["HSE06 single point (11 atoms, 25 k-points): 12 s on 16 vCPUs (Intel Xeon).", "HSE06 DFPT permittivity and Born charges with their ground state (11 atoms, 25 k-points): 3.7 min on 16 vCPUs (Intel Xeon).", "r²SCAN DFPT permittivity and Born charges with their ground state (11 atoms, 25 k-points): 37 s on 4 vCPUs (AMD EPYC).", "r²SCAN DFPT permittivity and Born charges with their ground state (11 atoms, 100 k-points, further k-points of its own for the field's response): 16 s on 16 vCPUs (AMD EPYC).", "Together these used 69 vCPU-minutes."]}}